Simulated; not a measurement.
{"formula": "Fe4CoAl5", "space_group": "P4/mmm", "property": "phonon-limited electrical resistivity", "method": {"name": "An attempt at harmonic phonons and their coupling to the electrons by linear response in r²SCAN, without spin–orbit coupling, and then at the Boltzmann equation, whose result our own script scales to the converged plasma energy", "program": "dft", "known_error": "In our tests it gave 0.35 to 1.6 times the measured resistivities of 37 compounds, and typically 0.85 times."}, "notes": ["The DFT code relaxed the crystal again in r²SCAN, where its volume is 7.1% smaller, its cell's proportions change by 17% and its atoms move by up to 0.17 Å. Linear response gave its harmonic phonons and their coupling to the electrons, on a mesh that stands for a supercell 11 Å wide. The electrons' smearing of 0.4 eV, with which the phonons were calculated, can hide a weak charge-density wave. For the sums over the Fermi surface, the phonons and their coupling were interpolated onto a much denser mesh.", "Spin fluctuations are left out, and if they are strong here they would add to the resistivity.", "The remaining notes are on the crystal's structure and ground state.", "r²SCAN puts the magnetic metals Cr, Fe and Co too low in energy beside many of their compounds, so one that has been made can seem unstable, most of all where that element is among its competing phases.", "r²SCAN can give a metal moments that are too large, or that the real one lacks, and can choose the wrong order."], "values": {"resistivity_300K_microohm_cm": null}, "structure": {"cell": {"a": 2.756, "c": 16.216}, "sites": [["Fe", "2g", 0, 0, 0.1924], ["Fe", "2g", 0, 0, 0.3973], ["Co", "1a", 0, 0, 0], ["Al", "1d", 0.5, 0.5, 0.5], ["Al", "2h", 0.5, 0.5, 0.0905], ["Al", "2h", 0.5, 0.5, 0.2947]], "relaxed_in": "r²SCAN", "starting_structure": "a calculated one from the Alexandria database"}, "ground_state": {"method": "r²SCAN", "program": "dft", "energy_above_hull_meV_per_atom": 15, "magnetic_order": "antiferromagnetic"}, "notes_on_the_results": {"notes": ["No value is given. The ground state has moments, which a run in PBEsol didn't keep, and this calculation is of the crystal without them.", "r²SCAN relaxes it to a rather different crystal. The run for the linear response has 5.2 times as many states at the Fermi level as the ground state's, so its coupling could be that of another state. Relaxed again, its volume is 7.1% smaller, its cell's proportions change by 17% and its atoms move by up to 0.17 Å. The run's numbers follow all the same. They may be far off.", "By the Boltzmann equation, phonons give a perfect crystal 15.9 μΩ cm at 300 K, as the inverse of its mean conductivity. It is 13.8 in the plane of a and b, and 22.9 along c.", "Carriers, in r²SCAN: a plasma energy of 5.15 eV, 1.14 states per eV per atom at the Fermi level, and a root mean square speed of 0.32 × 10⁶ m/s. The plasma energy is a root mean square over directions. It is 5.49 in the plane of a and b, and 4.40 along c.", "Scattering: λ = 0.35, and λ_tr = 0.41 with each collision counted by how much it turns the current. Half of λ_tr comes from phonons under 21.9 meV. The lifetime, by Drude's formula, is 11.6 fs.", "In μΩ cm, the resistivity is 1207 λ_tr over the square of the plasma energy in eV, times 0.93 for how fully 300 K excites the phonons, and times 0.92 for the rest: the current favours the states that scatter least, and the bands change within kT of the Fermi level. With only the temperature and the phonons' excitation changed, as in Ziman's formula, it rises by 0.383% per K at 300 K, and falls to 1.82 μΩ cm at 77 K, where that formula errs high. Half of the resistivity at 77 K comes from phonons under 19.8 meV.", "The mean free path, weighted by the current, is 4.99 nm. A square wire 8 nm wide along a, the best of three directions at right angles, would have 18.3 μΩ cm, if its walls scatter every electron diffusely. Wires in other directions may differ: in our two tests on cubic metals, they gave up to 7% more in NiAl, and about twice as much in ReO₃.", "By Drude's formula, the resistivity is scaled from the plasma energy on the Fermi surface's mesh to the converged one. The mean free path isn't scaled, and its change with the mesh isn't given. With an eighth of the points on the mesh for the Fermi surface, the resistivity comes out within 1%, and the wire's differs by under 1%. The full mesh's density of states is within 3% of the converged one. The phonons' own mesh wasn't refined. At q = (0, 0, 0.5), q = (0.5, 0, 0.5) and q = (0.5, 0.5, 0.5) in the reciprocal axes of the cell that is given, where a distortion would double the primitive cell, the phonons are merely interpolated, so an instability there could be missed."]}, "run_times": {"this_property": ["r²SCAN single point, 2 runs (10 atoms): 8 s (64 k-points) and 12 s (864 k-points) on 4 vCPUs (Intel Xeon).", "r²SCAN relaxation (10 atoms, 392 k-points, 7 steps): 7 s on 16 vCPUs (Intel Xeon).", "r²SCAN relaxation (10 atoms, 324 k-points, 4 steps): 26 s on 4 vCPUs (Intel Xeon).", "r²SCAN DFPT electron–phonon coupling with its ground state, Boltzmann resistivity and Eliashberg equations (10 atoms, 432 k-points, 16-point q-mesh, 8,192-point fine k- and q-mesh): 22 min on 60 vCPUs (Intel Xeon).", "Together these used 22 vCPU-hours."]}}